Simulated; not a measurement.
{"formula": "Pd3In7", "space_group": "Im-3m", "property": "electric field gradients and quadrupole couplings", "method": {"name": "r²SCAN", "program": "dft", "known_error": "In our tests on 74 crystals, 83 quadrupole couplings of various elements lay typically 10% from the measured ones, and within 25% four times in five, though small ones can be far off."}, "notes": ["The gradients are for atoms at rest. Vzz is the tensor's principal value of largest size. A coupling is the size of eQVzz/h, for the isotope's tabulated quadrupole moment Q (Stone, IAEA, INDC(NDS)-0833, 2021). A site's number counts its element's sites in the structure's order.", "Spin–orbit coupling is left out, which can move the gradients at and beside In. In our tests it moved some heavy elements' by next to nothing, and Bi's in Bi₂Se₃ by over half."], "caution": "Some of these results are doubtful; see the notes after them.", "structure": {"cell": {"a": 9.503}, "sites": [["Pd", "12e", 0.3483, 0, 0], ["In", "12d", 0.25, 0, 0.5], ["In", "16f", 0.1618, 0.1618, 0.1618]], "relaxed_in": "r²SCAN", "starting_structure": "a calculated one from the Materials Project"}, "values": {"sites": {"Pd": {"Vzz_1e21_V_per_m2": null}, "In1": {"Vzz_1e21_V_per_m2": -22.5, "asymmetry": 0.0, "Vzz_axis": "along ⟨100⟩", "isotope": "115In", "quadrupole_coupling_size_MHz": 419, "highest_NQR_line_MHz": 69.9}, "In2": {"Vzz_1e21_V_per_m2": 2.38, "asymmetry": 0.0, "Vzz_axis": "along ⟨111⟩ (towards a neighbouring In)", "isotope": "115In", "quadrupole_coupling_size_MHz": 44.3, "highest_NQR_line_MHz": 7.39}}}, "ground_state": {"method": "r²SCAN", "program": "dft", "energy_above_hull_meV_per_atom": 0, "magnetic_order": "none"}, "notes_on_the_results": {"notes": ["In 10²¹ V/m², Vzz comes out as −4.26 (asymmetry 0.00) at Pd. That isn't given as a value, since it's what is left of large parts that cancel, on which our codes have disagreed.", "At In2, a coarser mesh of k-points changes the gradient by 9%.", "By Löwdin's projections, In1's p orbital along the axis of Vzz holds 0.79 electrons, and the two across it 0.48 each on average; In2's p orbital along the axis of Vzz holds 0.64 electrons, and the two across it 0.69 each on average. These counts move charge from anions to cations, so they compare only between sites with like neighbours, and to about 0.03 electron. They can explain a change of tens of percent in a gradient, but no smaller one."]}, "run_times": {"this_property": ["r²SCAN single point with electric field gradients (20 atoms, 8×8×8 k-mesh): 27 s on 16 vCPUs (Intel Xeon).", "r²SCAN single point with electric field gradients (20 atoms, 6×6×6 k-mesh): 35 s on 4 vCPUs (Intel Xeon).", "r²SCAN single point (20 atoms, 6×6×6 k-mesh): 39 s on 4 vCPUs (AMD EPYC).", "Together these used 12 vCPU-minutes."]}}